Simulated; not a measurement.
{"formula": "C4H6O7Sr", "space_group": "P2_1", "property": "band gap under pressure", "method": {"name": "r²SCAN+rVV10, from cells of slightly less and more volume with the shape and atoms relaxed, at 0 K", "program": "dft", "known_error": "In our tests of r²SCAN on nine mostly stiff crystals without moments, the gap's dE/d ln V was on average 1.0 eV from the measured one and its dE/dP 7 meV per GPa, though a soft crystal's error per GPa can be many times that."}, "notes": ["The remaining notes are on the crystal's structure and ground state.", "The gap in r²SCAN+rVV10 is typically 20 to 30% too narrow, by our tests."], "caution": "Some of these results are doubtful; see the notes after them.", "structure": {"cell": {"a": 6.537, "b": 7.041, "c": 7.748, "beta": 98.17}, "sites": [["Sr", "2a", 0.1062, -0.0011, 0.105], ["H", "2a", 0.0925, 0.1452, 0.4608], ["H", "2a", 0.2144, 0.7451, 0.5362], ["H", "2a", 0.3578, 0.1602, 0.8221], ["H", "2a", 0.3786, 0.2106, 0.4096], ["H", "2a", 0.438, 0.5292, 0.4045], ["H", "2a", 0.5049, 0.0348, 0.9515], ["C", "2a", 0.1465, 0.4929, 0.2514], ["C", "2a", 0.2066, 0.5937, 0.5674], ["C", "2a", 0.2865, 0.4753, 0.4263], ["C", "2a", 0.3512, 0.5556, 0.7373], ["O", "2a", 0.0011, 0.5399, 0.5819], ["O", "2a", 0.0781, 0.344, 0.1744], ["O", "2a", 0.1106, 0.6571, 0.1895], ["O", "2a", 0.2788, 0.4987, 0.8693], ["O", "2a", 0.3043, 0.2867, 0.49], ["O", "2a", 0.3698, 0.0371, 0.8778], ["O", "2a", 0.4583, 0.0803, 0.2676]], "relaxed_in": "r²SCAN+rVV10", "starting_structure": "a measured one from the Crystallography Open Database"}, "values": {"gap_slope_with_pressure_meV_per_GPa": null, "gap_slope_with_log_volume_eV": null, "least_direct_gap_slope_with_log_volume_eV": null, "hydrostatic_bulk_modulus_GPa": null}, "ground_state": {"method": "r²SCAN+rVV10", "program": "dft", "energy_above_hull_meV_per_atom": 120, "band_gap_eV": 5.2, "magnetic_order": "none"}, "notes_on_the_results": {"notes": ["Under pressure the structure rearranges, with atoms moving by up to 0.17 Å, so the numbers that follow may be far off, and don't count as results. With 2% less and more volume (steps of 0.02 in ln V), and the shape and atoms relaxed, the pressure changes by +0.59 and −0.51 GPa, which is a bulk modulus of 27.6 GPa. Each 1% of volume changes a by 0.20%, b by 0.38% and c by 0.43%, and the angles too. The r²SCAN+rVV10 gap changes by +15 meV when squeezed and by −17 meV when stretched, so dE/d ln V is −0.82 eV and dE/dP is 29.7 meV per GPa. The least direct gap changes by +21 meV when squeezed and by −25 meV when stretched, so its dE/d ln V is −1.14 eV and its dE/dP is 41.5 meV per GPa.", "The remaining notes are on the crystal's structure and ground state.", "Learned potentials relaxed some other structures of this formula and put them higher, and DFT didn't calculate them, so one may still be lower."]}, "run_times": {"this_property": ["r²SCAN+rVV10 relaxation in a fixed cell, 9 runs (36 atoms, 120 k-points): from 36 s (4 steps) to 82 s (11 steps) on 16 vCPUs (AMD EPYC), summing to 9.0 min.", "r²SCAN+rVV10 single point with band energies, 3 runs (36 atoms, 36 k-points, bands at 58 k-points): 17 to 23 s each on 16 vCPUs (AMD EPYC), summing to 57 s.", "Together these used 2.7 vCPU-hours."]}}